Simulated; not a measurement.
{"step": "BHF2* → BHF* + F*", "face": "Ir(211)", "about": "Part of a network of reactions for the thermal atomic layer deposition of Ir on itself. The slab was cut from the crystal at rev-vdW-DF2's lattice (a = 3.859 Å), and is 8.5 Å thick, with its lowest 50% of atoms held. It has (111) terraces three atoms wide, between (100) steps. In rev-vdW-DF2's tests of this slab with Cl, CO and an adatom, a finer k-mesh than the energies' moved an energy of adsorption by up to 0.008 eV (0.4%), a wider cell (where the site was the same) by 0.009 eV (0.5%), and more held layers by 0.02 eV (1.2%), where the percentages are of those energies' mean size.", "method": "Plane-wave PAW DFT in our DFT code. rev-vdW-DF2 made the structures and vibrations, from starts that learned potentials proposed, and r²SCAN+rVV10, optB88-vdW and RPBE are single points on those structures. optB88-vdW is close kin to rev-vdW-DF2, so their agreement shows little, and RPBE has no dispersion, so it binds large fragments too weakly. A star marks what is adsorbed. Each fragment is alone in its cell on a clean face, where a film that grows is crowded and rough. Energies are electronic, with no zero-point energy unless they say so. The slab is Ir72, with its lowest 36 atoms held, in a cell of 1.09 nm² by 25 Å, with a dipole correction. Its k-mesh is 2×2 shifted for structures and 3×3 shifted for energies, which are extrapolated from a Gaussian smearing of 0.2 eV. Each energy had a search for lower electronic states. rev-vdW-DF2's also tested for a magnet, and the other methods have spin only where it found one. Wavenumbers are with the slab held still, so by the reduced mass the stretch of a bond to one of its atoms is too low, by up to about half where that atom is much the lighter. Reactants and products are each at their lowest found, and apart, from runs that aren't among those timed here. Free molecules and solids were relaxed in rev-vdW-DF2 too, in cells and meshes of their own, and each method has one cutoff for them and the slab. Atoms count as bonded within 1.22 times the sum of their covalent radii plus 0.1 Å, and hollows of different stacking aren't told apart.", "search": "The learned potential PET-MAD began 18 scans and 40 guesses with the bonds half made, and refined the lowest, which it also tried at 24 other places. Another learned potential climbed from 32 copies of the lowest tops. DFT tried 2 of the lowest paths, and a lower one may exist. Moves between sites and conformers are taken to be faster than the step. One calculator jumped between all these structures, which is the likely cause of any warning on its trajectory's energy.", "known_errors": ["Against 15 barriers of small molecules on Ru, Rh, Ir and NiAl, derived from measurements (three are those of functionals that match molecular beams, one of them RPBE), the mean absolute error was 0.41 eV (46% of the mean size) in rev-vdW-DF2, 0.50 (55%) in r²SCAN+rVV10, 0.35 (39%) in optB88-vdW and 0.16 (18%) in RPBE. On average rev-vdW-DF2 put the 7 from the gas 0.56 eV (77%) too low, the 5 splittings on the surface 0.29 eV (31%) too low and the 3 recombinations 0.28 eV (22%) too high. In rev-vdW-DF2, 29 differences between them of over 0.2 eV (0.87 on average) were 58% off, and 86% had the right sign. So rev-vdW-DF2 missed our pass mark (0.2 eV and 25%, with differences under 50% off and 85% right in sign). RPBE met it. Trends between faces are barely tested. No measured case had a halogen, a precursor or a large ligand, or was on Mo or a silicide.", "A random 162 steps were searched again on PET-MAD alone, about three times as hard and from another seed. In rev-vdW-DF2 its top was over 0.1 eV lower (about 14% of a typical barrier) in 24, and that much higher in 11. Only 10 of the lower ones were converged saddles that lead to the products, and those were at most 0.5 eV lower.", "As a test of the program alone, VASP made r²SCAN+rVV10 single points on the same structures for 1099 steps of smaller fragments without spin. Its barriers differed from our DFT code's by a mean 0.004 eV (0.6% of their mean size), and by at most 0.03."], "outcome": "On the lowest proposed path DFT couldn't converge this step's saddle, so the barrier is only an estimate, which may be too high or too low. The top is no stationary point: DFT relaxed it with its reacting coordinates held where PET-MAD's path was highest, and with springs on any other bond within the adsorbate that was about to part. ", "reaction_energy_eV": {"rev-vdW-DF2": 0.09, "r²SCAN+rVV10": -0.07, "optB88-vdW": 0.17, "RPBE": 0.26, "range": "0.33 eV, 224% of their mean size (0.24 eV without RPBE)", "signs": "differ"}, "in_rev-vdW-DF2": {"apart": {"BHF2*": "no bond to the slab", "BHF*": "B to 2 Ir", "F*": "F to 2 Ir"}, "at_the_top": {"bonds_to_the_slab_Å": {"B2–Ir(s)": [2.11], "F4–Ir(s)": [1.98]}, "own_bonds_Å": {"F1–B2": 1.33, "B2–H3": 1.21}, "bader_charge_e": -0.31, "bader_charges_e": {"F1": -0.81, "B2": 1.64, "H3": -0.54, "F4": -0.59}, "work_function_eV": {"clean": 5.53, "with_it": 6.03}, "d_band_centre_of_the_bonded_atoms_when_clean_eV": -1.9, "largest_move_of_a_slab_atom_Å": 0.07, "wavenumbers_cm-1": "180i 45 66 95 182 257 448 479 750 956 1202 2514", "structure_Å": "F1 0.00 0.00 2.97; B2 0.40 0.77 1.97; H3 1.10 1.73 2.14; F4 -1.35 2.03 1.95; Ir(s) 0.27 -0.07 0.04; Ir(s) -1.81 1.70 0.06"}}, "notes": ["In RPBE the reactant lies above the free molecule at this structure, so that method's rates here mean little.", "No barrier was sought between the gas and its adsorbed state."], "run_times": ["a search for a fragment's poses with the learned potential PET-MAD (76 atoms): 994 s on 16 vCPUs (Intel Xeon).", "a search for a step's saddles with the learned potential PET-MAD (76 atoms): 1,485 s on 16 vCPUs (Intel Xeon).", "rev-vdW-DF2 search for a saddle and its ends in our DFT code, with the learned potential PET-MAD choosing the steps, 2 runs (76 atoms): 429 to 3,614 s each on 16 vCPUs (AMD EPYC, Intel Xeon).", "rev-vdW-DF2 relaxation of a slab in our DFT code (72 atoms): 37 s on 16 vCPUs (AMD EPYC).", "rev-vdW-DF2 single point on a slab in our DFT code, with a search for lower electronic states, 3 runs (72 to 76 atoms): 23 to 383 s each on 16 vCPUs (AMD EPYC).", "r²SCAN+rVV10 single point on a slab in our DFT code, with a search for lower electronic states, 2 runs (72 to 76 atoms): 120 to 211 s each on 16 vCPUs (AMD EPYC, Intel Xeon).", "optB88-vdW single point on a slab in our DFT code, with a search for lower electronic states, 2 runs (72 to 76 atoms): 48 to 92 s each on 16 vCPUs (AMD EPYC).", "RPBE single point on a slab in our DFT code, with a search for lower electronic states, 2 runs (72 to 76 atoms): 37 to 131 s each on 16 vCPUs (AMD EPYC, Intel Xeon).", "searches for saddles and their ends with a learned potential, and not DFT (76 atoms): 24 s on one shared H100.", "rev-vdW-DF2 force constants of an adsorbate by finite differences in our DFT code (76 atoms): 611 s on 16 vCPUs (Intel Xeon)."]}